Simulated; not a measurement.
{"formula": "AcOCl", "space_group": "P4/nmm", "property": "Seebeck coefficient against doping and temperature", "of": {"carriers": "holes"}, "method": {"name": "Boltzmann equation at a constant relaxation time, on HSE06's bands with spin–orbit coupling, as our own script fitted them to its levels and r²SCAN's", "program": "The DFT code and BoltzTraP2 26.3.1", "known_error": "In our only tests with gaps over 1 eV in r²SCAN, on three oxides and TiCoSb, whose gaps reach 2.2 eV, it fell short of all 14 measured coefficients, typically by a third."}, "notes": ["BoltzTraP2 interpolated the bands from 177 k-points that symmetry leaves distinct, and misses further points near the edges by about 1 meV.", "Each mass is that of one parabolic band with as many holes and the same conductivity or Seebeck coefficient.", "The values without an axis are for grains of all orientations side by side.", "While one sign of carrier conducts, the coefficient depends on how the relaxation time changes with energy, and not on its length. The second set of values has scattering in proportion to the density of states, which in doped crystals missed measurements by more, nearly always falling short, and sometimes had the wrong sign.", "Doping only moves the Fermi level in the static crystal's bands, which is crude at 10²¹ per cm³. Phonon drag and polarons are left out, and whether the crystal can be so doped or so heated isn't calculated.", "The remaining notes are on the crystal's structure and ground state.", "The gap in r²SCAN is typically 20 to 30% too narrow, by our tests."], "caution": "Some of these results are doubtful; see the notes after them.", "values": {"net_doping_per_cm3": [1e+18, 1e+19, 1e+20, 1e+21], "seebeck_coefficient_microvolt_per_K": {"300 K": [779, 581, 388, 206], "600 K": [844, 645, 447, 248], "900 K": [867, 668, 470, 270]}, "seebeck_coefficient_with_scattering_by_density_of_states_microvolt_per_K": {"300 K": [601, 404, 219, 113], "600 K": [777, 579, 384, 210], "900 K": [837, 639, 441, 250]}, "seebeck_coefficient_by_axis_microvolt_per_K": {"a": {"300 K": [781, 583, 390, 209], "600 K": [845, 647, 448, 250], "900 K": [866, 668, 469, 270]}, "c": {"300 K": [768, 570, 374, 188], "600 K": [832, 634, 436, 238], "900 K": [870, 672, 473, 276]}}, "conductivity_over_relaxation_time_1e18_per_ohm_m_s": {"300 K": [0.0097, 0.097, 0.95, 8.8], "600 K": [0.0079, 0.079, 0.79, 7.7], "900 K": [0.007, 0.07, 0.7, 6.9]}, "conductivity_over_relaxation_time_by_axis_1e18_per_ohm_m_s": {"a": {"300 K": [0.013, 0.13, 1.2, 11], "600 K": [0.01, 0.1, 1.0, 10], "900 K": [0.0093, 0.093, 0.93, 9.1]}, "c": {"300 K": [0.0038, 0.038, 0.38, 3.4], "600 K": [0.0028, 0.028, 0.28, 2.7], "900 K": [0.0024, 0.024, 0.24, 2.4]}}, "fermi_level_below_the_valence_band_top_eV": {"300 K": [-0.14, -0.09, -0.02, 0.04], "600 K": [-0.37, -0.25, -0.13, -0.01], "900 K": [-0.61, -0.43, -0.25, -0.07]}, "conductivity_mass_in_electron_masses": {"300 K": [2.9, 2.9, 3.0, 3.2], "600 K": [3.6, 3.6, 3.6, 3.7], "900 K": [4.0, 4.0, 4.0, 4.1]}, "seebeck_mass_in_electron_masses": {"300 K": [9.1, 9.2, 9.4, 10], "600 K": [7.5, 7.5, 7.5, 7.2], "900 K": [6.0, 6.0, 6.0, 5.8]}, "highest_power_factor_over_relaxation_time_1e10_W_per_m_K2_s": {"300 K": 37, "600 K": 47, "900 K": 50}, "doping_at_that_power_factor_per_cm3": {"300 K": 1e+21, "600 K": 1e+21, "900 K": 1e+21}, "seebeck_coefficient_at_that_power_factor_microvolt_per_K": {"300 K": 206, "600 K": 248, "900 K": 270}, "gap_of_these_bands_eV": 5.71}, "structure": {"origin_choice": 2, "cell": {"a": 4.258, "c": 7.138}, "sites": [["Ac", "2c", 0.25, 0.25, 0.1775], ["O", "2a", 0.75, 0.25, 0], ["Cl", "2c", 0.25, 0.25, 0.632]], "relaxed_in": "r²SCAN", "starting_structure": "a measured one from the Crystallography Open Database"}, "ground_state": {"method": "r²SCAN", "program": "dft", "energy_above_hull_meV_per_atom": 0, "magnetic_order": "none"}, "notes_on_the_results": {"notes": ["The bands are r²SCAN's, corrected by a fit to HSE06's own levels at 42 k-points. Near the edges the fit misses a point that is left out of it by about 2 meV, on average.", "The bands have a gap of 5.71 eV, against a gap of 4.82 eV in r²SCAN with spin–orbit coupling. HSE06 places f bands only roughly, so these results would be unreliable if the narrow f bands of Ac lay near a band edge, which this calculation doesn't tell.", "Within 0.3 eV of their top, the valence bands have maxima at Γ (one valley), at a point near k = (0.21, 0, 0.5) (4 valleys, 0.04 eV lower), at a point near k = (0.3, 0.3, 0.47) (4 valleys, 0.06 eV lower), at Γ (one valley, 0.19 eV lower) and further off at other points. Here k is in the reciprocal axes of the conventional cell. Valleys with a barrier of under 15 meV between them count as one.", "The highest power factor is sought among the dopings of 10¹⁷ to 10²¹ per cm³ that give the coefficient the carriers' own sign, and leave the Fermi level within 0.5 eV of the gap. At 300, 600 and 900 K it is still rising at one of those limits."]}, "run_times": {"this_property": ["r²SCAN+SOC single point with band energies, 3 runs (6 atoms, 64 k-points): from 26 s (bands at 12 k-points) to 43 s (bands at 40 k-points) on 4 vCPUs (AMD EPYC), summing to 98 s.", "r²SCAN+SOC single point with band energies (6 atoms, 64 k-points, bands at 163 k-points): 36 s on 16 vCPUs (AMD EPYC).", "Gaussian-process model of a hybrid's correction to the bands, 3 runs: 1 s each on 4 vCPUs (AMD EPYC), summing to 3 s.", "HSE06+SOC single point with band energies, 2 runs (6 atoms, 75 k-points, light settings): 18 min (bands at 12 k-points) and 29 min (bands at 18 k-points) on 32 vCPUs (AMD EPYC).", "BoltzTraP2, band interpolation and Boltzmann transport (6 atoms, 8 bands, 177 irreducible k-points): 6 s on 4 vCPUs (AMD EPYC).", "BoltzTraP2, band interpolation and search for valleys (6 atoms, 8 bands, 177 irreducible k-points): 3 s on 4 vCPUs (AMD EPYC).", "Together these used 26 vCPU-hours."]}}